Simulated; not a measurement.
{"formula": "Nb3W2B6", "space_group": "Cmmm", "property": "plasma frequency and Fermi velocity", "method": {"name": "r²SCAN", "program": "The DFT code and BoltzTraP2 26.3.1", "known_error": "In our tests on 28 metals, its plasma frequencies missed the measured ones by 13% in the median and were mostly too high, most of all in the magnets Fe and FeSn, at 1.7 and 2.6 times the measured."}, "notes": ["BoltzTraP2 interpolated the bands from 2334 irreducible k-points. The sums over the Fermi surface are at 300 K, without spin–orbit coupling. The plasma frequency is Drude's, unscreened. All electrons are taken to have one mean free path λ, which isn't calculated. Correlations that make electrons heavier are left out."], "values": {"plasma_frequency_eV": 5.4, "rms_fermi_velocity_1e5_m_per_s": 5.82, "resistivity_times_mean_free_path_1e-16_ohm_m2": 10.6, "lowest_plasma_frequency_eV": 4.56, "highest_plasma_frequency_eV": 5.89, "resistivity_times_mean_free_path_along_best_axis_1e-16_ohm_m2": 8.68, "resistivity_times_mean_free_path_along_worst_axis_1e-16_ohm_m2": 14.9}, "structure": {"cell": {"a": 3.122, "b": 22.557, "c": 3.245}, "sites": [["Nb", "2a", 0, 0, 0], ["Nb", "4i", 0, 0.3838, 0], ["W", "4j", 0, 0.196, 0.5], ["B", "4i", 0, 0.2732, 0], ["B", "4j", 0, 0.0827, 0.5], ["B", "4j", 0, 0.4597, 0.5]], "relaxed_in": "r²SCAN", "starting_structure": "a calculated one, made by putting other elements into a structure from the Materials Project or the Crystallography Open Database and relaxing it with the learned potential PET-OMat"}, "ground_state": {"method": "r²SCAN", "program": "dft", "energy_above_hull_meV_per_atom": 4, "magnetic_order": "none"}, "notes_on_the_results": {"notes": ["The plasma frequency is 5.89 eV along a, 5.65 along c and 4.56 along b, with a root mean square of 5.40. On their own k-mesh, these sums have 0.34 states per eV and atom at the Fermi level.", "The resistivity times λ is 8.68 × 10⁻¹⁶ Ω m² along a, 9.90 along c and 14.9 along b, with a harmonic mean of 10.6."]}, "run_times": {"this_property": ["r²SCAN single point with band energies, 8 runs (11 atoms, 560 k-points): from 9 s (bands at 128 k-points) to 20 s (bands at 1,167 k-points) on 16 vCPUs (AMD EPYC), summing to 1.9 min.", "BoltzTraP2, band interpolation and Boltzmann transport, 4 runs (11 atoms, 7 bands): from 10 s (128 irreducible k-points) to 43 s (2,334 irreducible k-points) on 4 vCPUs, summing to 77 s.", "Together these used 35 vCPU-minutes."]}}